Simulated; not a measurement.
{"formula": "Cs3PtH5", "space_group": "P4/mbm", "property": "band gap under pressure", "method": {"name": "r²SCAN, from cells of slightly less and more volume with the shape and atoms relaxed, at 0 K", "program": "dft", "known_error": "In our tests of r²SCAN on nine mostly stiff crystals without moments, the gap's dE/d ln V was on average 1.0 eV from the measured one and its dE/dP 7 meV per GPa, though a soft crystal's error per GPa can be many times that."}, "notes": ["The slopes leave out spin–orbit coupling, which can change them.", "The remaining notes are on the crystal's structure and ground state.", "The gap in r²SCAN is typically 20 to 30% too narrow, by our tests."], "values": {"gap_slope_with_pressure_meV_per_GPa": -147, "gap_slope_with_log_volume_eV": 2.09, "least_direct_gap_slope_with_log_volume_eV": 1.29, "hydrostatic_bulk_modulus_GPa": 14.2}, "structure": {"cell": {"a": 8.142, "c": 6.247}, "sites": [["Cs", "2a", 0, 0, 0], ["Cs", "4h", 0.1839, 0.6839, 0.5], ["Pt", "2d", 0, 0.5, 0], ["H", "2b", 0, 0, 0.5], ["H", "8k", 0.3975, 0.8975, 0.1844]], "relaxed_in": "r²SCAN", "starting_structure": "a calculated one from the Materials Project"}, "ground_state": {"method": "r²SCAN", "program": "dft", "energy_above_hull_meV_per_atom": 3, "band_gap_eV": 2.44, "band_gap_with_spin_orbit_eV": 2.42, "magnetic_order": "none"}, "notes_on_the_results": {"notes": ["With 2% less and more volume (steps of 0.02 in ln V), and the shape and atoms relaxed, the pressure changes by +0.30 and −0.27 GPa, which is a bulk modulus of 14.2 GPa. Each 1% of volume changes a by 0.40% and c by 0.21%.", "The r²SCAN gap changes by −43 meV when squeezed and by +41 meV when stretched, so dE/d ln V is 2.09 eV and dE/dP is −147.4 meV per GPa.", "The least direct gap changes by −26 meV when squeezed and by +25 meV when stretched, so its dE/d ln V is 1.29 eV and its dE/dP is −91.0 meV per GPa."]}, "run_times": {"this_property": ["r²SCAN relaxation in a fixed cell, 7 runs (18 atoms, 96 k-points): from 7 s (1 step) to 14 s (3 steps) on 16 vCPUs (AMD EPYC), summing to 68 s.", "r²SCAN single point with band energies, 3 runs (18 atoms, 24 k-points, bands at 22 k-points): 14 to 15 s each on 4 vCPUs (AMD EPYC), summing to 44 s.", "Together these used 21 vCPU-minutes."]}}